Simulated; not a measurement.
{"formula": "Ir4PdB4", "space_group": "P-1", "property": "orbital make-up of the electronic states", "method": {"name": "r²SCAN, with Löwdin's projections of the states", "program": "our DFT code", "known_error": "In our tests on 61 crystals, our DFT code and VASP agreed within 0.05 eV on a centre and 1 point on a share nine times in ten, but another choice of orbitals often changes a share by 10 to 60% of itself, and typically moves a centre by 0.1 eV, or by 0.3 for an early metal's d and 0.7 for a metal's p."}, "notes": ["Our DFT code projects the states on free atoms' orbitals, made orthogonal by Löwdin's method, and our own script averages over energy, so counts and shares are approximate.", "A shell's centre is the mean energy of the middle 80% of its filled states, over all its element's atoms, and its marks are the means around their 10% and 90% points. Its count includes its share of the bonds, so a formally empty shell has one too.", "Energies are from the Fermi level, and states are counted down to −12 eV, or −17 for B 2p. A shell may have gaps between its marks, so its centre is a mean and needn't be a level. Weight in a distant band can pull a mark far out, and the centre too.", "Densities of states are of both spins, and are converged to about 5%, except beside narrow peaks and in dips. Those at the Fermi level are averaged over about 0.1 eV, so beside a steep edge they take in its tail.", "The rest of the states lies in shells that aren't named, such as most elements' outer s, or in no orbital, as between the atoms. Most metals' empty p shells aren't projected on, so their neighbours' counts and shares take in part of that weight.", "These states are calculated without spin–orbit coupling, which would split Ir 5d."], "values": {"filled_shells": {"Ir 5d": {"electrons_per_atom": 7.8, "centre_eV": -4.05, "lower_mark_eV": -7.5, "upper_mark_eV": -1.2}, "Pd 4d": {"electrons_per_atom": 9.2, "centre_eV": -2.6, "lower_mark_eV": -5.3, "upper_mark_eV": -1.2}, "B 2p": {"electrons_per_atom": 2.4, "centre_eV": -5.31, "lower_mark_eV": -8.2, "upper_mark_eV": -2.3}}, "states_at_the_fermi_level_per_eV_per_atom": 0.33, "mean_states_per_eV_per_atom_in_ranges_from_the_fermi_level": {"−1.5 to 0 eV": 0.49, "−0.3 to 0 eV": 0.31, "0 to 0.3 eV": 0.34, "0 to 1.5 eV": 0.28}, "shares_at_the_fermi_level_percent": {"Ir 5d": 62, "B 2p": 13, "Pd 4d": 10, "the rest": 15}, "states_at_the_fermi_level_per_eV_per_atom_of_its_element": {"Ir 5d": 0.47, "Pd 4d": 0.29, "B 2p": 0.1}}, "structure": {"cell": {"a": 3.971, "b": 5.599, "c": 5.637, "alpha": 94.36, "beta": 104.84, "gamma": 106.41}, "sites": [["Ir", "2i", 0.1619, 0.4481, 0.8244], ["Ir", "2i", 0.4596, 0.2426, 0.499], ["Pd", "1a", 0, 0, 0], ["B", "2i", 0.0591, 0.8872, 0.4033], ["B", "2i", 0.2831, 0.4054, 0.1973]], "relaxed_in": "r²SCAN", "starting_structure": "a calculated one from the Alexandria database"}, "ground_state": {"method": "r²SCAN", "program": "our DFT code", "energy_above_hull_meV_per_atom": 31, "magnetic_order": "none"}, "notes_on_the_results": {"notes": ["Within 1.5 eV of the Fermi level the density of states, per eV and atom and averaged over about 0.1 eV, is highest (1.01) at the lower end of that range. Within 1.5 eV of the Fermi level it is lowest (0.21) at +0.55 eV."]}, "run_times": {"this_property": ["Our DFT code, r²SCAN single point with density of states (9 atoms, 490 k-points, 2,808-point k-mesh for the density of states): 52 s on 16 vCPUs (AMD EPYC)."]}}